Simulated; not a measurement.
{"formula": "TeO2", "space_group": "P4_12_12", "property": "Pockels effect", "method": {"name": "r²SCAN perturbation theory for χ⁽²⁾, the Raman tensors, the Born charges and the vibrations at Γ, in a clamped cell at 0 K and at low optical frequency", "program": "The DFT code, with our own scripts for combining those by Veithen, Gonze and Ghosez's formula", "known_error": "In our tests on ten bulk crystals with gaps over 1.5 eV in r²SCAN, a main entry was typically 16% from the measured one and 0.6 to 1.3 times it, but three or four times off against films of AlN and GaN, and other entries were rougher."}, "notes": ["r is in Voigt's notation, with x, y and z along a, b and c. Symmetry gives the entries that aren't listed, and all change sign in the inverted crystal.", "Each largest value is over all polarisations of the light and directions of the field. The field's sense, which isn't given, is the one that makes r positive, and its parts' signs follow that.", "A field E changes the refractive index n by −n³rE/2.", "The values leave out spin–orbit coupling.", "The remaining notes are on the crystal's structure and ground state.", "The gap in r²SCAN is typically 20 to 30% too narrow, by our tests."], "caution": "Some of these results are doubtful; see the notes after them.", "structure": {"cell": {"a": 4.845, "c": 7.7}, "sites": [["Te", "4a", 0.0299, 0.0299, 0], ["O", "8b", 0.1392, 0.2618, 0.1841]], "relaxed_in": "r²SCAN", "starting_structure": "a measured one from the Crystallography Open Database"}, "values": {"largest_r_pm_per_V": 0.51, "largest_n3r_pm_per_V": 5.85, "largest_n3r_over_the_permittivity_along_the_field_pm_per_V": 0.3, "of_the_largest_r": {"light_polarised": "at θ = 45° from z, at any φ", "field": "at θ = 90° from z and at the light's φ plus 90°", "electrons_part_pm_per_V": 0.0, "ions_part_pm_per_V": 0.51, "clamped_permittivity_along_the_field": 19.6, "vibrations_that_give_most": [{"frequency_cm-1": 116, "part_pm_per_V": 2.14, "kinetic_energy": "67% on O and 33% on Te"}, {"frequency_cm-1": 173, "part_pm_per_V": -2.01, "kinetic_energy": "62% on Te and 38% on O"}]}, "r_pm_per_V": {"r41": -0.51}, "electrons_parts_pm_per_V": {"r41": 0.0}, "ions_parts_pm_per_V": {"r41": -0.51}, "refractive_indices_for_light_polarised": {"across c": 2.191, "along c": 2.332}}, "measured": ["Measured: refractive index 2.1955 (paratellurite, at 1152 nm, in the basal plane, 298 K).", "Measured: refractive index 2.4295 (tetragonal, at 589 nm, along c).", "Measured: refractive index 2.4315 (paratellurite, single crystal, at 404.7 nm, in the basal plane).", "Measured: refractive index 2.412 (single crystal, at 633 nm, along c).", "Measured: refractive index 2.2738 (tetragonal, at 589 nm, in the basal plane)."], "ground_state": {"method": "r²SCAN", "program": "dft", "energy_above_hull_meV_per_atom": 0, "magnetic_order": "none"}, "notes_on_the_results": {"notes": ["The electrons' response keeps r²SCAN's own gap, which is about 3.5 eV on its k-mesh, though a mesh can miss the band edges. The cell is clamped, as above its acoustic resonances, so the part that a piezoelectric strain adds is left out.", "An error of 0.06 eV/Å² in the force constants could change the largest r by up to about 0.16 pm/V.", "The product n³r is largest for about the same light and field as r.", "The ratio of n³r to the clamped permittivity along the field is largest for about the same light and field as r."]}, "run_times": {"this_property": ["r²SCAN DFPT Raman tensors and χ⁽²⁾ with their ground state (12 atoms, 32 k-points, 144-point k-mesh for the field's response in a reduced basis): 2.7 min on 16 vCPUs (AMD EPYC).", "r²SCAN DFPT Γ-point phonons, permittivity and Born charges with their ground state (12 atoms, 75 k-points, 144-point k-mesh for the field's response in a reduced basis): 4.7 min on 16 vCPUs (Intel Xeon).", "Together these used 2.0 vCPU-hours."]}}